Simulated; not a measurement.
{"formula": "Ba2LaAlSe5", "space_group": "Cmc2_1", "property": "electric field gradients and quadrupole couplings", "method": {"name": "r²SCAN+rVV10", "program": "dft", "known_error": "In our tests on 74 crystals, 83 quadrupole couplings of various elements lay typically 10% from the measured ones, and within 25% four times in five, though small ones can be far off."}, "notes": ["The gradients are for atoms at rest. Vzz is the tensor's principal value of largest size. A coupling is the size of eQVzz/h, for the isotope's tabulated quadrupole moment Q (Stone, IAEA, INDC(NDS)-0833, 2021). A site's number counts its element's sites in the structure's order.", "The remaining notes are on the crystal's structure and ground state.", "The gap in r²SCAN+rVV10 is typically 20 to 30% too narrow, by our tests."], "caution": "Some of these results are doubtful; see the notes after them.", "structure": {"cell": {"a": 4.285, "b": 18.887, "c": 13.505}, "sites": [["Ba", "4a", 0, 0.117, 0], ["Ba", "4a", 0, 0.1254, 0.3498], ["La", "4a", 0, 0.1996, 0.654], ["Al", "4a", 0, 0.4462, 0.2682], ["Se", "4a", 0, 0.0327, 0.6739], ["Se", "4a", 0, 0.2972, 0.0055], ["Se", "4a", 0, 0.3218, 0.3133], ["Se", "4a", 0, 0.3515, 0.6737], ["Se", "4a", 0, 0.4953, 0.9201]], "relaxed_in": "r²SCAN+rVV10", "starting_structure": "a calculated one from the Alexandria database"}, "values": {"sites": {"Ba1": {"Vzz_1e21_V_per_m2": -4.38, "asymmetry": 0.88, "isotope": "137Ba", "quadrupole_coupling_size_MHz": 25.0, "highest_NQR_line_MHz": 14.0}, "Ba2": {"Vzz_1e21_V_per_m2": 5.76, "asymmetry": 0.75, "isotope": "137Ba", "quadrupole_coupling_size_MHz": 32.9, "highest_NQR_line_MHz": 17.9}, "La": {"Vzz_1e21_V_per_m2": 2.47, "asymmetry": 0.1, "isotope": "139La", "quadrupole_coupling_size_MHz": 12.3, "highest_NQR_line_MHz": 2.64}, "Al": {"Vzz_1e21_V_per_m2": -1.83, "asymmetry": 0.29, "Vzz_axis": "at 14° to its shortest bond (to Se)", "isotope": "27Al", "quadrupole_coupling_size_MHz": 6.48, "highest_NQR_line_MHz": 1.91}, "Se1": {"Vzz_1e21_V_per_m2": 20.9, "asymmetry": 0.53}, "Se2": {"Vzz_1e21_V_per_m2": 1.2, "asymmetry": 0.73}, "Se3": {"Vzz_1e21_V_per_m2": 12.7, "asymmetry": 0.08}, "Se4": {"Vzz_1e21_V_per_m2": 3.22, "asymmetry": 0.89}, "Se5": {"Vzz_1e21_V_per_m2": 15.1, "asymmetry": 0.12}}}, "ground_state": {"method": "r²SCAN+rVV10", "program": "dft", "energy_above_hull_meV_per_atom": 26, "magnetic_order": "none"}, "notes_on_the_results": {"notes": ["By Löwdin's projections, Al's p orbital along the axis of Vzz holds 0.59 electrons, and the two across it 0.55 each on average. These counts move charge from anions to cations, so they compare only between sites with like neighbours, and to about 0.03 electron. In our tests an imbalance of under 0.2 electron followed the gradient poorly.", "Where the asymmetry is near 1, Vzz's sign and axis say little."]}, "run_times": {"this_property": ["r²SCAN+rVV10 single point with electric field gradients (18 atoms, 80 k-points): 28 s on 16 vCPUs (AMD EPYC).", "r²SCAN+rVV10 single point (18 atoms, 80 k-points): 37 s on 16 vCPUs (AMD EPYC).", "Together these used 17 vCPU-minutes."]}}